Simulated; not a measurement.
{"material": "amorphous Ta₁O₁.₅₂N₀.₆₅ on monolayer WS₂", "family": "amorphous insulators on monolayer channels", "design": {"channel": "WS2", "host": "Ta", "guest": null, "share": 0.1, "nitrogen": 0.3}, "what": "one periodic stack of amorphous Ta₁O₁.₅₂N₀.₆₅ and monolayer WS₂, with two interfaces", "formula": "Ta35W12H8N23O57S24", "method": "A stack is periodic, with one perfect trigonal prismatic sheet of 12 formula units between the two faces of a film of the insulator. The film was melted and quenched alone by the learned potential PET-MAD, with every mass set to 25 u, and four hydrogens on each face, which extra anions balance (two H₂O in an oxide). Restraints kept it within 21 Å, the anions apart, and each hydrogen on an anion near its face. That potential, with D3's dispersion, laid the sheet on the film and set the stack's height. Then r²SCAN+rVV10 relaxed its atoms for up to about eight steps at Γ, and r²SCAN at one other k-point lined up the sheet and the film's middle by the potentials at their atoms. The insulator's edges are medians over 6 cells of the glass alone, which PET-MAD quenched and r²SCAN relaxed. They are from PBE0 with 1/ε∞ of exact exchange, in one snapshot of PET-MAD's zero-point and 300 K vibrations. The sheet is cut from the 2H crystal, as r²SCAN+rVV10 relaxes that. Its edges are the free sheet's in HSE06, each moved as spin–orbit coupling moves r²SCAN's. The code is our DFT code, but for the crystal, the spin–orbit shifts and the glass's ε∞, which are VASP's.", "check_against_measurements": {"summary": "This method failed its check, against 20 barriers for holes by photoemission on MoS₂ and WS₂ of one or more layers. A change of insulator was 1.31 eV off (root mean square), where 0.5 was allowed and predicting no change gives 1.28. The values were 1.0 eV off, and the worst, one each of TiO₂ and ZnO, 2.5 eV. Three changes of channel on silica were 0.95 eV off, against 0.57. Six conduction edges by internal photoemission were from 0.4 eV too low to 1.4 eV too high. These figures are from before hydrogen was tethered to the anions in the melt. The channel's gap, which the barrier for electrons subtracts, is unchecked, as are the density, the permittivity and the bonds.", "properties": {}}, "caveats": ["The barriers rest on the dipoles of the film's faces, which the potential and the assumed amount of hydrogen set, and the standard errors leave that out. The potential feels no long-range field, and nothing keeps a film unpolarised. So a stack's barriers are for the film's middle, between faces whose own can differ by 2 eV. An insulator that is grown on a sheet may meet it quite differently, and its screening of the sheet's gap isn't included.", "A stack has a gap if r²SCAN gives it over 0.3 eV at its one k-point. The others are averaged in, and the mean is unsound if they are the majority.", "By our own rule, a cell is partly crystallised if its cations' strongest Bragg peak is over half a perfect crystal's. Glassy ones have 0.15 to 0.4 of it, and some lie between.", "The hybrid's gaps of these glasses can miss those of real films by about 2 eV either way. Silica's is 9.9 eV against a measured 8.9 (Afanas'ev and Stesmans, 2000).", "The quick quench leaves defects in some films, such as molecules of water, or silicon with under four anions."], "this_stack": {"electron_barrier_ev": 0.892, "hole_barrier_ev": 0.828, "r2scan_gap_at_one_k_point_ev": 2.379}, "mean_of_all_stacks": {"electron_barrier_ev": 0.352, "hole_barrier_ev": 1.37, "percent_with_a_gap": 93.75}, "partly_crystallised": false, "strongest_bragg_peak_of_the_cations": 0.244, "closest_pair_across_without_hydrogen": {"atoms": "S–O", "angstrom": 2.8}, "hydrogens_on_no_anion": 0, "oxygens_with_two_or_more_hydrogens": 0, "quench_ps": 13.8, "structure_from_learned_potential": {"lattice_angstrom": [[10.97, 0.0, 0.0], [-5.485, 9.5, 0.0], [0.0, 0.0, 26.063]], "sites_fractional": [["W", 0.1478, 0.6553, 0.0633], ["S", 0.8145, 0.3211, 0.0036], ["S", 0.8127, 0.3216, 0.1236], ["W", 0.3149, 0.9873, 0.0614], ["S", 0.9811, 0.6525, 0.0025], ["S", 0.981, 0.6562, 0.1226], ["W", 0.1481, 0.1545, 0.062], ["S", 0.8141, 0.821, 0.0022], ["S", 0.8145, 0.8208, 0.1215], ["W", 0.3163, 0.4875, 0.0639], ["S", 0.9807, 0.1555, 0.0028], ["S", 0.9814, 0.1543, 0.1216], ["W", 0.4811, 0.821, 0.0626], ["S", 0.1475, 0.4855, 0.0061], ["S", 0.1479, 0.488, 0.1234], ["W", 0.4809, 0.3205, 0.0625], ["S", 0.1471, 0.9875, 0.0017], ["S", 0.1487, 0.987, 0.1207], ["W", 0.6472, 0.6539, 0.0623], ["S", 0.3147, 0.3222, 0.0028], ["S", 0.3136, 0.319, 0.1229], ["W", 0.8141, 0.9877, 0.0624], ["S", 0.4797, 0.6533, 0.0029], ["S", 0.4827, 0.6558, 0.123], ["W", 0.6466, 0.1539, 0.0631], ["S", 0.3138, 0.8189, 0.0024], ["S", 0.315, 0.8226, 0.1224], ["W", 0.8141, 0.488, 0.0632], ["S", 0.4823, 0.1552, 0.002], ["S", 0.4782, 0.1527, 0.122], ["W", 0.9808, 0.8204, 0.0618], ["S", 0.6486, 0.4874, 0.0028], ["S", 0.647, 0.488, 0.1226], ["W", 0.9792, 0.3199, 0.0639], ["S", 0.6479, 0.9882, 0.0027], ["S", 0.6483, 0.9877, 0.1226], ["Ta", 0.1713, 0.7138, 0.3819], ["O", 0.6185, 0.3741, 0.5459], ["Ta", 0.922, 0.5487, 0.6462], ["Ta", 0.9309, 0.3052, 0.4798], ["O", 0.9731, 0.1218, 0.7376], ["N", 0.254, 0.6374, 0.5817], ["Ta", 0.119, 0.8535, 0.5665], ["N", 0.4994, 0.128, 0.4951], ["O", 0.8553, 0.1665, 0.5296], ["N", 0.2573, 0.8487, 0.5143], ["O", 0.7198, 0.7481, 0.7884], ["N", 0.2454, 0.913, 0.4011], ["Ta", 0.4981, 0.1921, 0.581], ["Ta", 0.4964, 0.1729, 0.3023], ["O", 0.0408, 0.5236, 0.3509], ["Ta", 0.7709, 0.2933, 0.2381], ["O", 0.3401, 0.4052, 0.4814], ["O", 0.7019, 0.603, 0.504], ["Ta", 0.8777, 0.5016, 0.3212], ["O", 0.3865, 0.6707, 0.6829], ["O", 0.6188, 0.9246, 0.399], ["N", 0.681, 0.7604, 0.679], ["O", 0.9807, 0.9461, 0.3052], ["Ta", 0.2078, 0.236, 0.4385], ["N", 0.707, 0.8737, 0.2525], ["O", 0.7885, 0.5952, 0.6023], ["N", 0.2939, 0.2759, 0.7325], ["N", 0.643, 0.1557, 0.5932], ["O", 0.9681, 0.8979, 0.6958], ["O", 0.1137, 0.2724, 0.5617], ["O", 0.9612, 0.7184, 0.7683], ["Ta", 0.4857, 0.7334, 0.4049], ["Ta", 0.6313, 0.5975, 0.6403], ["N", 0.5125, 0.7644, 0.8654], ["O", 0.3445, 0.3125, 0.3878], ["Ta", 0.8342, 0.7465, 0.7316], ["O", 0.0448, 0.7517, 0.3374], ["Ta", 0.6947, 0.1001, 0.3607], ["Ta", 0.5446, 0.7386, 0.7938], ["O", 0.03, 0.9633, 0.5675], ["O", 0.624, 0.401, 0.7689], ["O", 0.0995, 0.3834, 0.7336], ["O", 0.5444, 0.0209, 0.3128], ["Ta", 0.2617, 0.7379, 0.6528], ["O", 0.1945, 0.5713, 0.8977], ["O", 0.2284, 0.8019, 0.7177], ["O", 0.1081, 0.2339, 0.2754], ["O", 0.8435, 0.1734, 0.2285], ["O", 0.7541, 0.5202, 0.3655], ["O", 0.7771, 0.5834, 0.6912], ["O", 0.3573, 0.9147, 0.8138], ["N", 0.8286, 0.4113, 0.4776], ["N", 0.7753, 0.2987, 0.3137], ["N", 0.46, 0.1164, 0.7341], ["N", 0.2167, 0.1071, 0.4899], ["O", 0.5268, 0.5761, 0.5793], ["O", 0.0982, 0.7801, 0.8579], ["Ta", 0.8966, 0.2505, 0.7161], ["O", 0.9769, 0.0019, 0.206], ["O", 0.4399, 0.9013, 0.6419], ["O", 0.9503, 0.255, 0.6381], ["O", 0.1279, 0.6335, 0.4455], ["O", 0.8541, 0.393, 0.6943], ["O", 0.7374, 0.0712, 0.6804], ["O", 0.3808, 0.2975, 0.564], ["N", 0.5633, 0.8913, 0.7517], ["N", 0.563, 0.2012, 0.381], ["O", 0.3002, 0.0395, 0.5859], ["O", 0.5199, 0.2801, 0.6472], ["N", 0.0877, 0.7522, 0.6279], ["Ta", 0.3099, 0.0041, 0.4683], ["O", 0.5185, 0.359, 0.3087], ["O", 0.8392, 0.0892, 0.3306], ["Ta", 0.632, 0.2614, 0.4481], ["Ta", 0.5069, 0.4633, 0.5191], ["Ta", 0.1287, 0.9612, 0.343], ["N", 0.7622, 0.21, 0.7728], ["Ta", 0.5304, 0.0442, 0.7821], ["Ta", 0.4801, 0.2943, 0.7185], ["Ta", 0.9437, 0.0859, 0.2665], ["N", 0.9203, 0.4587, 0.5846], ["O", 0.109, 0.0717, 0.3931], ["Ta", 0.0631, 0.5959, 0.8577], ["Ta", 0.5466, 0.4436, 0.375], ["O", 0.3977, 0.5686, 0.7733], ["Ta", 0.2869, 0.4527, 0.7109], ["O", 0.7775, 0.1949, 0.4284], ["O", 0.1593, 0.993, 0.7692], ["N", 0.5471, 0.6134, 0.3782], ["O", 0.2943, 0.0616, 0.3027], ["O", 0.0977, 0.5397, 0.6617], ["Ta", 0.7806, 0.1111, 0.5998], ["Ta", 0.1715, 0.8271, 0.7839], ["O", 0.3372, 0.7145, 0.3618], ["Ta", 0.1842, 0.1561, 0.5744], ["Ta", 0.1156, 0.0908, 0.7181], ["Ta", 0.2517, 0.6652, 0.507], ["Ta", 0.7257, 0.3366, 0.8125], ["Ta", 0.8225, 0.5353, 0.5304], ["N", 0.4165, 0.697, 0.4733], ["O", 0.1623, 0.1312, 0.6466], ["Ta", 0.1056, 0.4387, 0.5946], ["N", 0.5757, 0.1747, 0.8456], ["O", 0.8724, 0.5021, 0.2479], ["O", 0.6758, 0.9153, 0.603], ["O", 0.2365, 0.4159, 0.642], ["O", 0.9851, 0.7107, 0.522], ["Ta", 0.584, 0.871, 0.6737], ["O", 0.4906, 0.4796, 0.6865], ["O", 0.0586, 0.2772, 0.4381], ["O", 0.0957, 0.4587, 0.5149], ["O", 0.562, 0.395, 0.4484], ["N", 0.8699, 0.4569, 0.8571], ["N", 0.575, 0.2039, 0.2342], ["O", 0.1396, 0.6248, 0.7939], ["H", 0.6998, 0.8328, 0.2169], ["H", 0.0741, 0.0344, 0.1984], ["H", 0.6286, 0.8966, 0.2566], ["H", 0.6904, 0.798, 0.2784], ["H", 0.5838, 0.8285, 0.8917], ["H", 0.5115, 0.156, 0.8759], ["H", 0.414, 0.7149, 0.881], ["H", 0.1836, 0.5268, 0.9309]]}, "structure_after_r2scan": {"lattice_angstrom": [[10.97, 0.0, 0.0], [-5.485, 9.5, 0.0], [0.0, 0.0, 26.063]], "sites_fractional": [["W", 0.1176, 0.6262, 0.064], ["S", 0.7836, 0.2925, 0.0045], ["S", 0.7841, 0.2932, 0.1255], ["W", 0.2852, 0.9593, 0.063], ["S", 0.9506, 0.6248, 0.0034], ["S", 0.9515, 0.6274, 0.1241], ["W", 0.1172, 0.1261, 0.0633], ["S", 0.7836, 0.7925, 0.0031], ["S", 0.7836, 0.7916, 0.1234], ["W", 0.2844, 0.4587, 0.0643], ["S", 0.9503, 0.1266, 0.0034], ["S", 0.951, 0.1262, 0.1235], ["W", 0.4507, 0.7924, 0.0638], ["S", 0.1164, 0.4572, 0.0049], ["S", 0.1176, 0.4595, 0.1246], ["W", 0.4509, 0.2922, 0.0638], ["S", 0.1175, 0.9593, 0.0029], ["S", 0.1191, 0.9589, 0.1224], ["W", 0.6173, 0.6255, 0.0634], ["S", 0.2846, 0.293, 0.0036], ["S", 0.2838, 0.2913, 0.1242], ["W", 0.7844, 0.9593, 0.0637], ["S", 0.45, 0.6254, 0.0037], ["S", 0.4515, 0.6261, 0.1241], ["W", 0.6171, 0.1259, 0.0646], ["S", 0.2843, 0.7919, 0.0033], ["S", 0.2845, 0.7933, 0.1239], ["W", 0.7843, 0.4597, 0.0644], ["S", 0.4525, 0.1266, 0.0033], ["S", 0.4491, 0.1249, 0.124], ["W", 0.9504, 0.7921, 0.0633], ["S", 0.6181, 0.4587, 0.0036], ["S", 0.6168, 0.4593, 0.1243], ["W", 0.9501, 0.2918, 0.0645], ["S", 0.6173, 0.96, 0.0038], ["S", 0.6176, 0.9585, 0.1244], ["Ta", 0.1713, 0.6896, 0.382], ["O", 0.6306, 0.4026, 0.5394], ["Ta", 0.9441, 0.5706, 0.6418], ["Ta", 0.9467, 0.3276, 0.4799], ["O", 0.9894, 0.1479, 0.7448], ["N", 0.2771, 0.6476, 0.5806], ["Ta", 0.1571, 0.8811, 0.5535], ["N", 0.5284, 0.1442, 0.5033], ["O", 0.8606, 0.1976, 0.5312], ["N", 0.2981, 0.8637, 0.5069], ["O", 0.7254, 0.7661, 0.783], ["N", 0.2302, 0.8863, 0.3968], ["Ta", 0.5188, 0.2178, 0.5736], ["Ta", 0.4942, 0.1521, 0.3049], ["O", 0.0243, 0.4866, 0.363], ["Ta", 0.7667, 0.2705, 0.2464], ["O", 0.3292, 0.3904, 0.4795], ["O", 0.7093, 0.6256, 0.4966], ["Ta", 0.8802, 0.4924, 0.3284], ["O", 0.4016, 0.6924, 0.6816], ["O", 0.6205, 0.9194, 0.4098], ["N", 0.6912, 0.7678, 0.6703], ["O", 0.9581, 0.9017, 0.3089], ["Ta", 0.2082, 0.2294, 0.4337], ["N", 0.6888, 0.8532, 0.2608], ["O", 0.8071, 0.6127, 0.5965], ["N", 0.308, 0.3022, 0.735], ["N", 0.6567, 0.1945, 0.6054], ["O", 0.9788, 0.9277, 0.6967], ["O", 0.1213, 0.2802, 0.5654], ["O", 0.9694, 0.7416, 0.7653], ["Ta", 0.4995, 0.7254, 0.4079], ["Ta", 0.6375, 0.5886, 0.6376], ["N", 0.5364, 0.8131, 0.8627], ["O", 0.3382, 0.3322, 0.3829], ["Ta", 0.8422, 0.7671, 0.7268], ["O", 0.0351, 0.7127, 0.3351], ["Ta", 0.6985, 0.0905, 0.3676], ["Ta", 0.5552, 0.7649, 0.7924], ["O", 0.067, 0.9951, 0.5599], ["O", 0.6406, 0.4296, 0.7674], ["O", 0.1121, 0.4071, 0.7329], ["O", 0.5404, 0.0051, 0.3227], ["Ta", 0.2779, 0.7631, 0.6491], ["O", 0.2116, 0.5919, 0.8979], ["O", 0.2319, 0.8208, 0.7128], ["O", 0.1029, 0.1901, 0.281], ["O", 0.8415, 0.1538, 0.2377], ["O", 0.7469, 0.4926, 0.3727], ["O", 0.8006, 0.6064, 0.6862], ["O", 0.3682, 0.942, 0.806], ["N", 0.8444, 0.4344, 0.4767], ["N", 0.751, 0.2739, 0.3209], ["N", 0.4765, 0.145, 0.7231], ["N", 0.2515, 0.1024, 0.474], ["O", 0.5386, 0.5848, 0.5782], ["O", 0.1097, 0.7931, 0.8558], ["Ta", 0.9139, 0.2729, 0.7153], ["O", 0.9515, 0.9711, 0.2089], ["O", 0.4571, 0.9184, 0.6383], ["O", 0.968, 0.276, 0.64], ["O", 0.1477, 0.6336, 0.4487], ["O", 0.8755, 0.4171, 0.6915], ["O", 0.7605, 0.0842, 0.6801], ["O", 0.3916, 0.3134, 0.56], ["N", 0.5735, 0.9117, 0.7468], ["N", 0.5178, 0.1589, 0.3981], ["O", 0.325, 0.0654, 0.5841], ["O", 0.5546, 0.3595, 0.644], ["N", 0.1154, 0.7753, 0.6148], ["Ta", 0.3541, 0.0191, 0.4527], ["O", 0.5216, 0.3407, 0.3127], ["O", 0.8351, 0.0681, 0.3383], ["Ta", 0.6418, 0.2761, 0.453], ["Ta", 0.5067, 0.4848, 0.5132], ["Ta", 0.125, 0.9389, 0.3414], ["N", 0.7672, 0.2278, 0.7685], ["Ta", 0.5414, 0.0683, 0.7725], ["Ta", 0.4979, 0.328, 0.7167], ["Ta", 0.9323, 0.0505, 0.2732], ["N", 0.9422, 0.4749, 0.5823], ["O", 0.1188, 0.068, 0.3855], ["Ta", 0.0774, 0.6103, 0.8562], ["Ta", 0.5416, 0.4409, 0.3746], ["O", 0.3986, 0.5983, 0.7767], ["Ta", 0.3042, 0.48, 0.7119], ["O", 0.7822, 0.2139, 0.4286], ["O", 0.1695, 0.0127, 0.773], ["N", 0.5696, 0.6238, 0.3724], ["O", 0.289, 0.0384, 0.301], ["O", 0.118, 0.5654, 0.6596], ["Ta", 0.7908, 0.1419, 0.6023], ["Ta", 0.1781, 0.8396, 0.7814], ["O", 0.3447, 0.7004, 0.3666], ["Ta", 0.2028, 0.1749, 0.5829], ["Ta", 0.1299, 0.1149, 0.725], ["Ta", 0.283, 0.6743, 0.5073], ["Ta", 0.7365, 0.3553, 0.8098], ["Ta", 0.8337, 0.57, 0.5239], ["N", 0.4428, 0.669, 0.4781], ["O", 0.1822, 0.1474, 0.6524], ["Ta", 0.1207, 0.4524, 0.5943], ["N", 0.5807, 0.1935, 0.8389], ["O", 0.8753, 0.4767, 0.255], ["O", 0.6874, 0.9467, 0.599], ["O", 0.252, 0.4315, 0.6435], ["O", 0.0031, 0.7401, 0.5136], ["Ta", 0.6007, 0.8831, 0.6693], ["O", 0.5054, 0.5172, 0.695], ["O", 0.0519, 0.26, 0.4408], ["O", 0.1176, 0.4677, 0.5147], ["O", 0.5564, 0.4018, 0.4473], ["N", 0.8848, 0.4717, 0.8549], ["N", 0.5692, 0.1784, 0.2381], ["O", 0.1491, 0.6418, 0.7908], ["H", 0.6797, 0.8139, 0.2248], ["H", 0.0488, 0.0032, 0.2009], ["H", 0.6135, 0.8812, 0.265], ["H", 0.6659, 0.7734, 0.2859], ["H", 0.6107, 0.8887, 0.8854], ["H", 0.5084, 0.1611, 0.8674], ["H", 0.4418, 0.7623, 0.8811], ["H", 0.1954, 0.5236, 0.9245]]}, "definitions": "The barrier for holes is the channel's valence edge less the insulator's, and that for electrons is the insulator's conduction edge less the channel's. By our own rule, the glass's valence edge passes over one filled level for every 20 anions, which in oxides usually puts it 0.2 to 0.7 eV under the highest, and with nitrogen can put it further. Its conduction edge passes over up to as many empty levels that are spread over fewer than ten atoms.", "run_times": ["r²SCAN and HSE06 on the channel in our DFT code, 2 runs (3 to 12 atoms): 22 to 28 s each on 16 vCPUs (AMD EPYC, Intel Xeon).", "melt, quench and vibrations of the glass with PET-MAD, 6 runs (98 atoms): 1,614 to 2,679 s each on 4 vCPUs (AMD EPYC).", "r²SCAN relaxation of the glass in our DFT code, 6 runs (98 atoms): 198 to 735 s each on 16 vCPUs (AMD EPYC, Intel Xeon).", "levels of the glass in our DFT code, once with HSE06 and twice with dielectric-dependent PBE0, 6 runs (98 atoms): 195 to 745 s each on 16 vCPUs (AMD EPYC, Intel Xeon).", "melt and quench of the film with PET-MAD, 16 runs (123 atoms): 758 to 1,588 s each on 4 vCPUs (AMD EPYC, Intel Xeon).", "relaxation of the sheet on the film with PET-MAD and D3, 16 runs (159 atoms): 394 to 850 s each on 4 vCPUs (AMD EPYC).", "r²SCAN+rVV10 relaxation of the stack in our DFT code, 16 runs (159 atoms): 65 to 142 s each on 16 vCPUs (AMD EPYC, Intel Xeon)."]}